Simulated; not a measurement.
{"formula": "Ba3Pd4In2", "space_group": "C2/m", "property": "optical response and colour of a metal", "method": {"name": "r²SCAN", "program": "dft", "known_error": "In our tests on 21 metals, its reflectance near 633 nm missed the measured one by 4 percentage points in the median, but by 19 to 28 in copper, TiN and AuAl₂, and in an earlier test by 38 in VN."}, "notes": ["The spectrum is that of independent particles, without local fields or spin–orbit coupling. The free electrons' damping isn't calculated, but taken as 0.1 eV. The transitions between bands are smeared by 0.1 eV, and their lifetimes, which would smooth peaks and dips, are left out.", "A reflectance is a flat surface's at normal incidence, and the colour is that of its mirror reflection in daylight. They and ε are means over polarisations. The film is free-standing and has that mean ε, and the sunlight is AM1.5G. The sphere is far smaller than the wavelength, and a value for a range is a mean over photon energy.", "The lowest plasmon is taken as the first energy at which ε₁ rises through zero with an ε₂ under 2, or under 5 if that zero is sharp. The strongest peak of energy loss can lie far higher. Over 8 eV ε₁ often grazes zero, so the plasmon can be many eV wide, and another zero could have counted. Its energy hasn't been tested against measurement."], "values": {"unscreened_plasma_energy_of_free_electrons_eV": 2.89, "least_unscreened_plasma_energy_over_polarisations_eV": 2.17, "polarisation_of_plasmon_and_onset": "in the direction in which the crystal conducts best", "lowest_plasmon_eV": 9.39, "interband_onset_eV": null, "reflectance_percent": {"450 nm": 46, "550 nm": 46, "633 nm": 50, "650 nm": 51}, "permittivity_at_633_nm": {"ε1": -2.0, "ε2": 12}, "interband_ε2": {"0.5 eV": 63, "0.75 eV": 42, "1 eV": 30, "1.25 eV": 20, "1.5 eV": 15, "2 eV": 12, "3 eV": 10, "5 eV": 3.5}, "plasmonic_quality_−ε1/ε2_at_633_nm": 0.17, "colour_CIELAB": {"L*": 74, "a*": 2, "b*": 1, "C*": 2}, "sunlight_absorbed_by_an_opaque_piece_percent": 45, "daylight_through_a_10_nm_film_percent": 36, "width_of_hyperbolic_range_eV": 0.0, "absorption_of_a_small_sphere_in_water_um2_per_um3": {"400 to 700 nm": 22, "700 to 1350 nm": 7.3}, "mean_interband_ε2_from_800_to_2500_nm": 32}, "structure": {"cell": {"a": 12.432, "b": 4.584, "c": 9.231, "beta": 111.43}, "sites": [["Ba", "2a", 0, 0, 0], ["Ba", "4i", 0.3737, 0, 0.2932], ["Pd", "4i", 0.0936, 0, 0.4343], ["Pd", "4i", 0.2814, 0, 0.926], ["In", "4i", 0.325, 0, 0.6549]], "relaxed_in": "r²SCAN", "starting_structure": "a calculated one from the Alexandria database"}, "ground_state": {"method": "r²SCAN", "program": "dft", "energy_above_hull_meV_per_atom": 51, "magnetic_order": "none"}, "notes_on_the_results": {"notes": ["The free electrons' plasma energy is 2.89 eV (3.2 along b, 3.1 at 26° from c and 2.2 at 47° from a). The plasmon is given for light polarised in the direction in which the crystal conducts best. That polarisation's ε₁ first rises through zero at 5.75 eV, but with an ε₂ of 2.7 that is too damped to count as a plasmon. With such a loss a zero counts only if its width is under a fifth of its energy, and this one's width is more than that energy. The lowest zero that is sharp, or has little loss, is the plasmon at 9.39 eV.", "For light polarised in the direction in which the crystal conducts best, the ε₂ of the transitions between bands is already over 1 at 0.3 eV, the lowest energy that is looked at, so no onset is given. A clear window, in which it stays under 1 just above the plasmon, is looked for only where the plasmon lies under 5 eV.", "At 633 nm, by axis, ε is −5.0 + 13i along b, −3.2 + 11i at 25° from a and 2.1 + 12i at 46° from c. Depending on the polarisation, the reflectance runs from 44 to 56%, a contrast of 11 points by the unrounded values.", "Between 0.5 and 5 eV, a small sphere of it in water absorbs with its most prominent peak at 4.81 eV, where its cross-section for each volume is 108 μm² per μm³ and ε is −1.6 + 3.3i for the polarisation that absorbs most. The sphere's plasmon needs ε₁ near −3.5 and a small ε₂.", "From 0.42 eV to 3.14 eV, ε₁ is negative for one polarisation and positive for another, and that is the widest of several such stretches. But to count as hyperbolic it has to be larger in size than ε₂ in both, and no such range is 0.05 eV wide. Within that stretch it comes nearest at 2.56 eV, where ε is −3.2 + 10i at 31° from a and 3.9 + 12i at 52° from c.", "The remaining notes are on the crystal's structure and ground state.", "Another structure of this formula, one from Alexandria in space group C2/m too but with its atoms arranged differently, lies 39 meV per atom below the crystal."]}, "run_times": {"this_property": ["r²SCAN single point with independent-particle optics (9 atoms, 240 k-points, 120-point k-mesh for the optics, 169 bands, k·p interpolation between the k-points): 5.3 min on 4 vCPUs (Intel Xeon)."]}}